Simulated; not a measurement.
{"formula": "Ca2Al2O5", "space_group": "Fmmm", "property": "band gap under pressure", "method": {"name": "r²SCAN, from cells of slightly less and more volume with the shape and atoms relaxed, at 0 K", "program": "dft", "known_error": "In our tests of r²SCAN on nine mostly stiff crystals without moments, the gap's dE/d ln V was on average 1.0 eV from the measured one and its dE/dP 7 meV per GPa, though a soft crystal's error per GPa can be many times that."}, "notes": ["The remaining notes are on the crystal's structure and ground state.", "The crystal lies 28 meV per atom above another structure of this formula, a measured one (COD 9002389) in space group Ima2.", "The gap in r²SCAN is typically 20 to 30% too narrow, by our tests."], "structure": {"cell": {"a": 7.439, "b": 7.616, "c": 14.447}, "sites": [["Ca", "16m", 0, 0.227, 0.1437], ["Al", "8d", 0.25, 0, 0.25], ["Al", "8g", 0.3232, 0, 0], ["O", "8f", 0.25, 0.25, 0.25], ["O", "8h", 0, 0.3356, 0], ["O", "8i", 0, 0, 0.2619], ["O", "16n", 0.2185, 0, 0.1082]], "relaxed_in": "r²SCAN", "starting_structure": "a calculated one from the Alexandria database"}, "values": {"gap_slope_with_pressure_meV_per_GPa": 20.3, "gap_slope_with_log_volume_eV": -2.93, "least_direct_gap_slope_with_log_volume_eV": -2.93, "hydrostatic_bulk_modulus_GPa": 144}, "ground_state": {"method": "r²SCAN", "program": "dft", "energy_above_hull_meV_per_atom": 28, "band_gap_eV": 4.18, "magnetic_order": "none"}, "notes_on_the_results": {"notes": ["With 2% less and more volume (steps of 0.02 in ln V), and the shape and atoms relaxed, the pressure changes by +3.01 and −2.76 GPa, which is a bulk modulus of 144 GPa. Each 1% of volume changes a by 0.36%, b by 0.50% and c by 0.15%.", "The r²SCAN gap changes by +57 meV when squeezed and by −61 meV when stretched, so dE/d ln V is −2.93 eV and dE/dP is 20.3 meV per GPa.", "The gap stays direct, so the least direct gap has nearly the same slope."]}, "run_times": {"this_property": ["r²SCAN relaxation in a fixed cell, 6 runs (18 atoms, 192 k-points): from 5 s (2 steps) to 17 s (5 steps) on 16 vCPUs (AMD EPYC), summing to 65 s.", "r²SCAN single point with band energies, 3 runs (18 atoms, bands at 27 k-points): from 10 s (45 k-points) to 14 s (54 k-points) on 4 vCPUs (AMD EPYC), summing to 34 s.", "Together these used 20 vCPU-minutes."]}}